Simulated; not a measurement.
{"formula": "CsRbP3", "space_group": "Fmmm", "property": "refractive index and optical absorption", "method": {"name": "r²SCAN+rVV10 by independent particles, moved to HSE06's gap, without excitons, local fields, phonons or spin–orbit coupling", "program": "dft", "known_error": "In our tests on 54 crystals with direct gaps over 1.2 eV, it missed the refractive index measured below the gap by 3% on average, while Abbe numbers were about a quarter too high, and absorption near the edge was often only half the measured."}, "notes": ["Local fields, which are strong in a molecule or a molecular ion, would lower the index most along its bonds, and can halve the birefringence.", "The onsets share the error of HSE06's gap. In our tests on 150 semiconductors to which it gave 1 to 4 eV, HSE06 missed the measured gap by 0.3 eV on average, and was up to about 1 eV too narrow in ionic ones.", "Coordinates of k are in the reciprocal axes of the conventional cell."], "caution": "The crystal's structure or ground state is in some doubt; see the notes after the results.", "values": {"refractive_index_at_long_wavelengths": 2.44, "electronic_permittivity": 5.95, "refractive_index_at_589_nm": 3.33, "refractive_index_at_589_nm_by_polarisation": {"along a": 3.36, "along b": 2.31, "along c": 4.24}, "birefringence_at_long_wavelengths": 0.623, "birefringence_at_589_nm": 1.932, "abbe_number": null, "onset_of_direct_absorption_at_1_per_μm_eV": 1.75, "onset_above_band_gap_eV": 0.42, "onset_of_direct_absorption_at_10_per_μm_eV": 2.02, "direct_absorption_at_589_nm_per_μm": 14, "efficiency_of_an_ideal_solar_cell_0.5_μm_thick_by_direct_absorption_percent": 20.5}, "structure": {"cell": {"a": 8.844, "b": 9.797, "c": 15.369}, "sites": [["Cs", "8f", 0.25, 0.25, 0.25], ["Rb", "8h", 0, 0.224, 0], ["P", "8i", 0, 0, 0.3598], ["P", "16n", 0.2108, 0, 0.4299]], "relaxed_in": "r²SCAN+rVV10", "starting_structure": "a calculated one, made by putting other elements into a structure from the Materials Project or the Crystallography Open Database and relaxing it with the learned potential PET-OMat"}, "ground_state": {"method": "r²SCAN+rVV10", "program": "dft", "energy_above_hull_meV_per_atom": 2, "magnetic_order": "none"}, "notes_on_the_results": {"notes": ["Every transition is moved up by 0.41 eV, which makes the least direct gap 1.39 eV, as in HSE06. The band gap in HSE06 is 1.33 eV, and without phonons nothing is absorbed between the two.", "The transition across r²SCAN+rVV10's least direct gap, at the zone-boundary point k = (0, 1, 0), is weak: its Kane energy 2|p|²/m is 0.02 eV, as a mean over polarisations (0.00 along a, 0.07 along b and 0.00 along c). The first transition at that point whose mean Kane energy is 1 eV or more lies 2.64 eV higher.", "Direct absorption that is under 1 per μm, but can still matter in a thick piece, begins at the least direct gap of 1.39 eV.", "Some polarisation reaches 1 per μm at 1.74 eV, and at 2.06 eV all of them do, a spread of 0.32 eV. By axis, it is first reached at 1.74 eV along a, 1.93 eV along b and 2.06 eV along c.", "Up to 8 eV, the mean ε₂, smoothed by 0.1 eV, has peaks of 8.6 at 2.3 eV, 1.1 at 3.4 eV and 8.3 at 5.8 eV.", "Light of 589 nm lies above the direct gap, so the index there is the real part of a complex one, which we haven't tested and which can change fast with the wavelength. The mean index doesn't rise from 656 nm to 486, where it is 3.07 and 1.72, so it has no Abbe number.", "Sunlight (AM1.5G) offers 35.3 mA/cm² above the band gap of 1.33 eV, of which a film 500 nm thick on a mirror, with no reflection at its front, absorbs 21.9 by direct transitions. With only the radiative loss of a perfect absorber with that gap, a film's efficiency would be 20.5%.", "The remaining notes are on the crystal's structure and ground state.", "At its size, the gap in r²SCAN+rVV10 is typically 20 to 40% too narrow, by our tests, and can be under half the real one."]}, "run_times": {"this_property": ["HSE06 single point with band energies (10 atoms, 45 k-points, bands at 6 k-points): 16 s on 16 vCPUs (AMD EPYC).", "r²SCAN+rVV10 single point with independent-particle optics (10 atoms, 96 k-points, 48-point k-mesh for the optics, 91 bands, k·p interpolation between the k-points): 53 s on 4 vCPUs (Intel Xeon).", "r²SCAN+rVV10 single point with independent-particle optics (10 atoms, 96 k-points, 1 k-point for the optics, 17 empty bands): 28 s on 4 vCPUs (Intel Xeon).", "Together these used 9.7 vCPU-minutes."]}}